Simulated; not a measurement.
{"formula": "Ti", "space_group": "P6_3/mmc", "property": "dilute substitutional solute", "of": {"solute": "Si"}, "method": {"name": "r²SCAN supercell, relaxed in a fixed cell and corrected for its strain", "program": "dft", "known_error": "In pure non-magnetic metals, plain r²SCAN missed 22 measured heats of solution by 0.13 eV on average and up to 0.5, 32 changes of volume by 0.6 Å³ and up to 3.8, with transition metals' the worst, and 18 bindings with a vacancy by 0.07 eV and up to 0.2, and all three heats at saturation were 0.3 to 0.7 eV too high."}, "notes": ["Those differ slightly, which adds to the error of any difference between the runs, and can by itself fail a check.", "One atom of Si took the place of one of Ti in a supercell of 48 atoms that repeats every 9.3 Å, and the atoms were relaxed in the fixed cell.", "The remaining notes are on the crystal's structure and ground state.", "A real form can lie above another if it is made at high pressure or temperature. DFT can also misrank two forms, as r²SCAN puts rutile above anatase, and hcp Co above bcc."], "caution": "The crystal's structure or ground state is in some doubt; see the notes after the results.", "structure": {"cell": {"a": 2.936, "c": 4.638}, "sites": [["Ti", "2c", "1/3", "2/3", 0.25]], "relaxed_in": "r²SCAN", "starting_structure": "a measured one from the Crystallography Open Database"}, "values": {"replaces": "Ti", "heat_of_solution_from_its_element_eV": -1.53, "heat_of_solution_at_saturation_eV": 0.61, "change_of_volume_Å3_per_solute_atom": -7.3, "strongest_binding_with_a_neighbouring_vacancy_eV": 0.13}, "ground_state": {"method": "r²SCAN", "program": "dft", "energy_above_hull_meV_per_atom": 22, "magnetic_order": "none"}, "notes_on_the_results": {"notes": ["Its heat of solution is −1.53 eV, counted from Si (space group Fd-3m), so dissolving it gives off heat. At saturation the heat is 0.61 eV, with a chemical potential, counted from the element at 0 K, of −2.14 eV for Si, in equilibrium with elemental Ti and solid Ti₂Si (structure by analogy). That heat depends on how stable solid Ti₂Si really is, for which only a predicted structure was used. The higher the heat at saturation, the less dissolves.", "Relaxing moves the nearest atoms: 12 Ti by 0.07 Å inwards. The Si stays on the site, and as nearest neighbours has 12 Ti at 2.80 to 2.87 Å. By the cell's stress and the host's bulk modulus, each atom of Si would shrink the crystal by 7.3 Å³, or 42% of a mean atom's volume. For the fixed cell's strain, 0.02 eV has been taken off its energy there. This state has no moments, and no run started with one on the solute.", "Its binding energy with a vacancy of Ti at 2.87 Å is 0.13 eV, so they attract. There the Si moves 0.07 Å away from the empty site. With other neighbours it is 0.12 eV for Ti at 2.94 Å. Each is counted from the solute and the vacancy in cells of their own, with every cell corrected for its strain. The binding of 0.13 eV is counted from cells with net moments of 1.0 μB for the pair, 0.8 for the lone vacancy and 0.0 for the lone Si, which the real crystal may lack. Some of the cells behind the other figures, with a vacancy of Ti, have moments that the real crystal may lack, with a net one of up to 1.8 μB.", "No site between the atoms was calculated. The cell without a vacancy was relaxed again after the Si had been pushed 0.3 Å off its place, so that no symmetry could hold it. That gained no more than 0.02 eV. The cells with a vacancy kept their starting symmetry. A lower form may still have been missed. Zero-point motion and the entropy of vibrations are left out.", "The remaining notes are on the crystal's structure and ground state.", "The crystal lies 22 meV per atom above another structure of this formula, one from the Materials Project in space group P6/mmm."]}, "run_times": {"this_property": ["Choice of a supercell: 3 s on 16 vCPUs (AMD EPYC).", "r²SCAN single point, 3 runs (2 atoms, 6,048 k-points): 6 to 9 s each on 4 vCPUs (AMD EPYC), summing to 24 s.", "r²SCAN single point, 7 runs: from 70 s (48 atoms, 3×3×3 k-mesh, spin-polarised) to 7.5 min (47 atoms, 252 k-points, spin-polarised) on 16 vCPUs, summing to 24 min.", "r²SCAN single point (47 atoms, 252 k-points, spin-polarised): 7.9 min on 32 vCPUs (AMD EPYC).", "r²SCAN relaxation in a fixed cell, 12 runs (3×3×3 k-mesh): from 42 s (48 atoms, 5 steps) to 4.8 min (47 atoms, spin-polarised, 6 steps) on 16 vCPUs, summing to 23 min.", "r²SCAN single point (47 atoms, 252 k-points, spin-polarised): 3.8 h on 16 vCPUs (AMD EPYC).", "Together these used 78 vCPU-hours.", "Its runs, timed or not, include those on the perfect crystal, but not any shared ones behind its elements' energies and its competing phases."]}}